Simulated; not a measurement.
{"material": "amorphous SiO₂/largely crystalline HfO₂ with an oxide layer of 75% Dy and 25% Ge", "family": "dipole layers between amorphous silica and largely crystalline hafnia", "design": {"dopant": "Ge", "codopant": "Dy", "share": 75}, "added_cations_1e14_per_cm2": {"Dy": 5.44, "Ge": 1.81}, "method": "Learned potentials made this structure. NEP89 quenched the two films, and PET-MAD relaxed them, and then, with every mass set to 25 u, melted the middle of the stack at 5000 K, held it at 3200 K for 4.5 ps, cooled it to 1400 K in 9 ps and then to 100 K, and relaxed it. r²SCAN in our DFT code at 500 eV (PAW, Γ point, dipole correction) then relaxed it for up to 12 steps, towards 0.12 eV/Å. Atoms tagged 0 stayed where the potentials put them, and those tagged 2 moved as one body. The undoped stacks' and crystalline oxides' values were calculated beforehand in our DFT code, with the same PAW files. A threshold shift is the vacuum step of a blank, which is the same stack with a layer of HfO₂, less this stack's. The learned potential is poor for open 4f shells, so it melted Y in place of Dy, and only the DFT relaxation tells the two apart. There Dy is trivalent, with its 4f electrons held in the core, so their levels are left out of the gap.", "check_against_measurements": "This method missed its check: for six elements, differences between mean shifts were 0.32 V off, where 0.25 was allowed and predicting no change gives 0.44. That supports a large change's direction, and not its size. The other quantities are unchecked. Measured with Dy alone, in other stacks: about −0.25 V from a 1 nm cap, of which an unknown share reached the interface (Van Elshocht et al., Journal of Vacuum Science and Technology B 27, 209, 2009). No measured shift was compared for Ge.", "limits": "There is no silicon channel, gate metal or fixed charge, and the layer was put at the interface by hand. The potentials have no explicit long-range electrostatics. PET-MAD's energies favour large dipoles more than r²SCAN's do, so it probably exaggerates differences between layers. The slab's free faces can set its gap. The melt's height is fixed by an assumed volume for each oxide, which the added thickness mostly repeats.", "note": "This is one small glass. Its step scatters from glass to glass by 0.6 to 1.2 V, depending on the layer, so only the mean of many is a prediction. A state's shares are as our DFT code divides it among the atoms, and another division would give other shares.", "caution": "Some of these results are doubtful; see the notes after them.", "zero_of_the_shifts": "The blank only adds HfO₂ to HfO₂, which should shift nothing, yet its vacuum step lies 0.26 ± 0.05 V from that of the stack with no layer, for an unknown cause. So the zero of these shifts is unsure by about that much, and those from the blank were mostly more negative than the measured ones.", "threshold_shift_of_all_cells_V": {"mean": -0.312, "standard_error": 0.073, "cells": 125, "mean_from_the_stack_with_no_layer": -0.043}, "r2SCAN": {"vacuum_step_hafnia_less_silica_eV": -1.067, "slab_gap_eV": 4.12, "highest_filled_state_shares": {"Si": 0.02, "O": 0.95, "Hf": 0.0, "Dy": 0.02, "Ge": 0.0}, "lowest_empty_state_shares": {"Si": 0.0, "O": 0.44, "Hf": 0.53, "Dy": 0.01, "Ge": 0.02}, "threshold_shift_V": -0.549, "largest_force_left_eV_per_angstrom": 0.082, "dopants": {"Dy": {"effective_coordination_number": 5.12, "oxygen_bond_angstrom": 2.243, "share_of_its_oxygens_on_Si": 0.23, "share_of_its_oxygens_on_Hf": 0.65}, "Ge": {"effective_coordination_number": 3.87, "oxygen_bond_angstrom": 1.755, "share_of_its_oxygens_on_Si": 0.0, "share_of_its_oxygens_on_Hf": 0.57}}, "Si_O_Si_bridges": 45, "oxygens_on_one_Si": 6, "O_O_bonds": 0}, "structure_from_the_learned_potentials": {"cell_angstrom": [10.5, 10.5, 29.0], "elements": "Si O Si O O O O O O Si O O O O Si Si O Si O Si O O O O Si O Si Si O O Si O O Si Si Si O O O Si O Si O O O Si Si Si Si O O O O O O O O O O O Si Si O O Si O O Si O O O O Hf O O O O O O O O O O O Hf Hf Hf O Hf O O O O O Hf Hf O O Hf O Hf O O O Hf O O O O Hf Hf O O Hf O O O O Hf Hf O O Hf Hf O O Hf O O Hf O O O Hf Hf O O O Hf O Hf O Hf O O Dy O O O O O O Dy Dy Ge Ge Dy O Dy Dy O O O O O", "tags": "111010101100101011100001100001100000100110101101111001101110001000011100111121222112111212221112212122221211222122212111211211122111122112212222111111111111111111111", "positions_angstrom": [[4.691, 0.066, 12.97], [10.403, 1.005, 10.253], [1.449, 8.613, 10.746], [9.895, 1.526, 6.192], [5.717, 3.708, 12.555], [2.95, 8.216, 5.469], [2.862, 5.944, 14.332], [3.954, 6.67, 8.894], [8.242, 2.955, 12.799], [0.105, 0.608, 11.811], [7.539, 0.433, 5.423], [5.524, 9.154, 5.394], [1.412, 7.256, 11.729], [8.316, 4.594, 7.835], [6.633, 9.221, 10.955], [4.426, 3.384, 8.717], [3.968, 0.982, 11.807], [7.206, 4.603, 9.036], [2.09, 2.339, 10.417], [0.412, 2.685, 6.734], [1.203, 8.597, 7.381], [1.874, 0.763, 8.359], [1.94, 2.366, 6.318], [7.27, 6.124, 9.651], [8.032, 6.485, 11.05], [10.326, 4.081, 6.169], [7.068, 9.426, 5.864], [8.041, 10.284, 8.464], [0.317, 2.795, 8.363], [7.66, 8.031, 11.422], [1.259, 3.383, 12.92], [9.375, 7.399, 7.415], [2.1, 6.208, 6.964], [9.219, 7.242, 5.797], [4.06, 9.236, 6.124], [2.875, 1.327, 7.169], [9.294, 0.083, 12.565], [3.12, 4.274, 8.389], [8.546, 5.795, 5.472], [7.205, 3.852, 11.974], [5.418, 8.588, 10.086], [1.636, 7.568, 6.191], [7.557, 5.469, 12.203], [5.764, 4.244, 8.364], [7.436, 3.64, 10.33], [3.45, 2.41, 11.332], [8.265, 1.59, 6.3], [4.155, 8.265, 9.152], [0.686, 5.909, 10.998], [1.051, 0.856, 17.687], [7.531, 10.165, 9.976], [0.289, 7.352, 5.264], [3.415, 0.221, 6.125], [9.628, 6.258, 10.836], [2.834, 8.782, 9.961], [9.588, 9.929, 8.128], [9.36, 4.966, 17.944], [4.493, 3.073, 10.297], [1.176, 9.835, 11.779], [7.849, 1.303, 7.879], [10.303, 8.498, 8.178], [2.657, 5.803, 8.438], [1.458, 5.85, 9.564], [7.112, 9.356, 7.496], [8.732, 4.411, 6.291], [4.313, 8.902, 7.675], [8.168, 8.371, 5.263], [1.034, 1.741, 9.358], [3.788, 9.273, 13.236], [0.206, 8.369, 9.741], [4.19, 2.051, 7.815], [7.878, 3.098, 5.798], [5.259, 1.217, 16.246], [5.411, 9.703, 16.098], [0.392, 2.772, 19.421], [6.698, 2.599, 15.763], [0.785, 4.214, 23.736], [3.673, 0.668, 17.517], [4.286, 4.214, 23.736], [0.786, 9.463, 23.737], [9.538, 1.805, 21.727], [4.355, 0.683, 20.036], [10.388, 7.667, 18.629], [7.786, 9.462, 23.736], [9.084, 9.199, 13.992], [4.259, 4.387, 18.06], [6.285, 6.677, 19.499], [4.287, 9.463, 23.736], [2.36, 6.726, 19.511], [6.037, 9.78, 21.917], [6.034, 1.807, 21.727], [9.537, 9.78, 21.916], [5.428, 8.015, 18.228], [8.327, 4.625, 15.539], [9.702, 1.38, 18.562], [2.535, 8.312, 23.307], [4.283, 7.023, 23.674], [0.812, 4.582, 11.895], [9.537, 3.063, 23.309], [5.66, 2.827, 18.174], [4.287, 5.648, 22.206], [7.788, 4.214, 23.737], [7.789, 7.021, 23.677], [4.288, 1.773, 23.683], [9.629, 4.256, 19.81], [2.536, 4.532, 21.918], [8.5, 7.311, 14.027], [2.719, 8.616, 16.07], [9.537, 4.527, 21.914], [6.037, 3.063, 23.31], [9.537, 8.312, 23.308], [3.083, 3.133, 19.0], [0.786, 7.021, 23.681], [4.288, 0.401, 22.211], [2.53, 7.058, 21.723], [2.672, 5.719, 17.846], [0.787, 1.772, 23.682], [2.482, 8.559, 18.77], [6.207, 1.448, 19.551], [7.53, 3.679, 17.302], [2.538, 1.81, 21.728], [0.367, 9.142, 14.763], [9.359, 9.065, 19.853], [2.536, 3.065, 23.311], [0.536, 0.104, 20.076], [0.748, 5.583, 20.111], [2.396, 1.361, 19.204], [6.038, 4.53, 21.918], [6.037, 7.056, 21.725], [3.987, 9.143, 17.433], [7.887, 5.535, 20.166], [6.217, 5.269, 18.008], [6.575, 0.567, 17.84], [7.788, 0.398, 22.209], [0.786, 5.65, 22.207], [7.998, 0.339, 20.092], [4.275, 5.913, 19.949], [7.786, 1.771, 23.679], [0.788, 0.4, 22.21], [7.706, 8.151, 19.379], [7.789, 5.647, 22.207], [9.54, 7.056, 21.725], [6.036, 8.313, 23.306], [2.538, 9.784, 21.919], [0.82, 3.646, 14.428], [8.642, 2.173, 14.684], [3.855, 3.863, 16.169], [9.299, 9.899, 17.984], [8.128, 2.875, 19.207], [8.211, 10.328, 15.272], [4.903, 1.034, 14.266], [0.655, 1.882, 12.639], [4.649, 4.583, 14.164], [0.816, 9.238, 16.995], [7.684, 6.171, 15.047], [9.686, 6.581, 17.383], [2.299, 8.058, 14.014], [0.441, 6.706, 16.215], [7.257, 9.145, 17.17], [1.774, 4.973, 15.869], [8.169, 7.135, 16.644], [2.918, 3.286, 12.651], [6.119, 10.035, 12.256], [9.119, 2.336, 16.897], [5.987, 6.085, 14.903]]}, "structure_after_r2SCAN": {"cell_angstrom": [10.5, 10.5, 29.0], "elements": "Si O Si O O O O O O Si O O O O Si Si O Si O Si O O O O Si O Si Si O O Si O O Si Si Si O O O Si O Si O O O Si Si Si Si O O O O O O O O O O O Si Si O O Si O O Si O O O O Hf O O O O O O O O O O O Hf Hf Hf O Hf O O O O O Hf Hf O O Hf O Hf O O O Hf O O O O Hf Hf O O Hf O O O O Hf Hf O O Hf Hf O O Hf O O Hf O O O Hf Hf O O O Hf O Hf O Hf O O Dy O O O O O O Dy Dy Ge Ge Dy O Dy Dy O O O O O", "tags": "111010101100101011100001100001100000100110101101111001101110001000011100111121222112111212221112212122221211222122212111211211122111122112212222111111111111111111111", "positions_angstrom": [[4.688, -0.087, 12.85], [10.388, 1.007, 10.236], [1.462, 8.558, 10.719], [9.895, 1.526, 6.192], [5.944, 3.311, 12.503], [2.95, 8.216, 5.469], [3.158, 5.644, 14.172], [3.954, 6.67, 8.894], [8.57, 2.894, 12.587], [0.135, 0.573, 11.771], [7.539, 0.433, 5.423], [5.524, 9.154, 5.394], [1.416, 7.199, 11.701], [8.316, 4.594, 7.835], [6.677, 9.144, 10.938], [4.426, 3.384, 8.717], [3.974, 0.844, 11.685], [7.214, 4.573, 9.018], [2.109, 2.306, 10.395], [0.412, 2.685, 6.734], [1.203, 8.597, 7.381], [1.874, 0.763, 8.359], [1.94, 2.366, 6.318], [7.268, 6.076, 9.665], [8.035, 6.387, 11.068], [10.326, 4.081, 6.169], [7.068, 9.426, 5.864], [8.041, 10.284, 8.464], [0.317, 2.795, 8.363], [7.686, 7.945, 11.451], [1.364, 3.305, 12.861], [9.375, 7.399, 7.415], [2.1, 6.208, 6.964], [9.219, 7.242, 5.797], [4.06, 9.236, 6.124], [2.875, 1.327, 7.169], [9.374, 0.08, 12.633], [3.12, 4.274, 8.389], [8.546, 5.795, 5.472], [7.37, 3.663, 11.879], [5.456, 8.54, 10.06], [1.636, 7.568, 6.191], [7.516, 5.319, 12.157], [5.764, 4.244, 8.364], [7.517, 3.546, 10.231], [3.491, 2.305, 11.282], [8.265, 1.59, 6.3], [4.172, 8.255, 9.144], [0.697, 5.843, 10.98], [1.414, 0.546, 17.44], [7.589, 10.095, 9.983], [0.289, 7.352, 5.264], [3.415, 0.221, 6.125], [9.631, 6.158, 10.854], [2.843, 8.759, 9.944], [9.588, 9.929, 8.128], [9.822, 4.618, 17.661], [4.517, 3.042, 10.285], [1.156, 9.784, 11.719], [7.849, 1.303, 7.879], [10.303, 8.498, 8.178], [2.657, 5.803, 8.438], [1.446, 5.832, 9.539], [7.112, 9.356, 7.496], [8.732, 4.411, 6.291], [4.313, 8.902, 7.675], [8.168, 8.371, 5.263], [1.03, 1.736, 9.348], [3.834, 9.07, 13.0], [0.199, 8.319, 9.734], [4.19, 2.051, 7.815], [7.878, 3.098, 5.798], [5.548, 0.93, 16.06], [5.749, 9.433, 15.863], [0.76, 2.422, 19.184], [7.07, 2.185, 15.499], [1.179, 3.85, 23.486], [4.006, 0.318, 17.342], [4.681, 3.851, 23.486], [1.18, 9.1, 23.487], [9.932, 1.441, 21.477], [4.747, 0.329, 19.809], [10.783, 7.336, 18.413], [8.181, 9.098, 23.486], [9.41, 8.889, 13.802], [4.637, 4.069, 17.889], [6.686, 6.33, 19.245], [4.682, 9.099, 23.486], [2.734, 6.415, 19.295], [6.432, 9.416, 21.667], [6.429, 1.443, 21.477], [9.932, 9.416, 21.666], [5.81, 7.641, 17.963], [8.581, 4.293, 15.296], [10.068, 1.061, 18.28], [2.93, 7.949, 23.057], [4.678, 6.659, 23.424], [0.913, 4.517, 11.854], [9.932, 2.699, 23.059], [6.014, 2.469, 17.895], [4.681, 5.284, 21.956], [8.183, 3.85, 23.487], [8.183, 6.658, 23.427], [4.682, 1.409, 23.434], [10.016, 3.93, 19.546], [2.931, 4.168, 21.668], [8.901, 6.966, 13.814], [3.082, 8.298, 15.87], [9.932, 4.163, 21.664], [6.431, 2.699, 23.06], [9.932, 7.948, 23.058], [3.482, 2.782, 18.793], [1.181, 6.657, 23.431], [4.682, 0.037, 21.961], [2.925, 6.695, 21.473], [3.056, 5.406, 17.65], [1.182, 1.408, 23.432], [2.866, 8.243, 18.553], [6.588, 1.115, 19.311], [7.881, 3.303, 17.023], [2.933, 1.446, 21.478], [0.671, 8.876, 14.605], [9.732, 8.742, 19.613], [2.931, 2.701, 23.061], [0.938, -0.26, 19.828], [1.142, 5.236, 19.866], [2.759, 1.01, 18.981], [6.432, 4.167, 21.668], [6.432, 6.692, 21.475], [4.374, 8.803, 17.209], [8.282, 5.173, 19.91], [6.611, 4.899, 17.786], [6.921, 0.212, 17.636], [8.182, 0.034, 21.959], [1.181, 5.286, 21.957], [8.373, -0.007, 19.854], [4.669, 5.559, 19.708], [8.181, 1.408, 23.429], [1.183, 0.036, 21.96], [8.091, 7.8, 19.142], [8.183, 5.283, 21.957], [9.934, 6.692, 21.475], [6.431, 7.949, 23.057], [2.932, 9.42, 21.669], [0.9, 3.528, 14.364], [9.026, 1.902, 14.376], [4.22, 3.587, 15.982], [9.669, 9.57, 17.754], [8.51, 2.539, 18.932], [8.512, 9.853, 15.133], [4.856, 0.827, 14.178], [0.742, 1.801, 12.619], [4.987, 4.404, 14.06], [1.192, 8.924, 16.822], [8.026, 5.887, 14.862], [10.098, 6.261, 17.155], [2.515, 7.725, 13.894], [0.852, 6.446, 15.984], [7.611, 8.811, 16.945], [2.129, 4.663, 15.739], [8.568, 6.795, 16.446], [3.011, 3.166, 12.611], [6.163, 9.981, 12.207], [9.481, 1.987, 16.608], [6.318, 5.916, 14.801]]}, "notes_on_the_results": {"known_limit": "Where our DFT code holds a lanthanide's 4f shell in the core, it uses pslibrary's PAW files with an added f projector. That projector was set by agreement with VASP, so a repeat in VASP isn't wholly independent. "}, "run_times": ["melt and quench of 2 cells with the learned potential PET-MAD, 64 runs (165 atoms): 2,456 to 5,057 s each on 4 vCPUs (AMD EPYC, Intel Xeon).", "r²SCAN relaxation in our DFT code, 128 runs (165 atoms): 150 to 1,393 s each on 16 vCPUs (AMD EPYC, Intel Xeon).", "HSE06 single point in our DFT code, 3 runs (165 atoms): 461 to 1,679 s each on 16 vCPUs (AMD EPYC, Intel Xeon)."]}